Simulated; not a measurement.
{"formula": "NaVSi2O6", "space_group": "C2/c", "property": "relaxed structure and ground state", "method": {"name": "SCAN", "program": "VASP 6.6.1", "in_general": "The crystal is relaxed with density functional theory in VASP, a plane-wave PAW code, using SCAN, a meta-GGA functional, with spin. DFT starts from a learned potential's guess (PET-MAD or PET-OMat) where that lies near the starting structure, and from the starting structure too where the guess goes far. A few collinear magnetic orders are tried wherever a moment survives, and the relaxation keeps the starting symmetry unless such an order lowers it. All this is at 0 K, for perfectly ordered crystals, without zero-point energy, spin–orbit coupling, a Hubbard U or long-range dispersion forces. VASP gives the energies, forces and stresses, and our own optimiser moves the atoms and the cell, with the stress corrected for the finite cutoff."}, "structure": {"cell": {"a": 9.632, "b": 8.684, "c": 5.287, "beta": 106.65}, "sites": [["Na", "4e", 0, 0.1988, 0.25], ["V", "4e", 0, 0.5931, 0.25], ["Si", "8f", 0.2078, 0.0912, 0.7579], ["O", "8f", 0.1165, 0.4185, 0.148], ["O", "8f", 0.1367, 0.2577, 0.6892], ["O", "8f", 0.147, 0.0106, 0.9855]], "relaxed_in": "SCAN", "starting_structure": "a measured one from the Crystallography Open Database", "before_relaxation": {"space_group": "C2/c", "cell": {"a": 9.634, "b": 8.741, "c": 5.296, "beta": 106.9}, "sites": [["Na", "4e", 0, 0.1986, 0.25], ["V", "4e", 0, 0.5949, 0.25], ["Si", "8f", 0.2082, 0.0906, 0.7608], ["O", "8f", 0.1153, 0.4205, 0.144], ["O", "8f", 0.139, 0.2569, 0.6946], ["O", "8f", 0.1476, 0.0092, 0.9868]]}}, "values": {"volume_Å3_per_atom": 10.59, "density_g_per_cm3": 3.54, "formation_energy_eV_per_atom": -2.872, "band_gap_eV": 1.41, "least_direct_gap_eV": 1.41, "magnetic_order": "antiferromagnetic", "net_spin_moment_μB_per_formula_unit": 0.0, "largest_atomic_spin_moment_μB": 1.5}, "measured": ["Measured at 296 K: a = 9.634 Å, b = 8.741 Å, c = 5.296 Å and β = 106.90° (Ohashi et al., Acta Crystallographica C, 1994; COD 2010143). The relaxed volume is 0.7% smaller. In the measured cell, the relaxed fractional coordinates put every atom within 0.04 Å of its measured place."], "notes_on_the_results": {"notes": ["Relaxed NaVSi₂O₆: space group C2/c, 20 atoms in the primitive cell, 10.59 Å³ per atom, 3.54 g/cm³", "Neighbours: Na has 8 O (6 at 2.35 to 2.42 and 2 at 2.79 Å). V has 6 O (2 at 1.94, 2 at 2.05 and 2 at 2.08 Å) [VO₆ octahedron, angles 83 to 96°]. Si has 4 O at 1.60 to 1.65 Å [SiO₄ tetrahedron, angles 105 to 117°]. O1 has 1 Si at 1.62 Å, 2 V at 2.05 and 2.08 Å and 1 Na at 2.35 Å. O2 has 1 Si at 1.60 Å, 1 V at 1.94 Å (Si–O–V 147°) and 1 Na at 2.37 Å. O3 has 2 Si at 1.64 and 1.65 Å (139° apart) and 2 Na at 2.42 and 2.79 Å. The shortest Na–Si distance is 3.00 Å, Si–Si 3.08 Å, V–V 3.10 Å, Na–V 3.20 Å and V–Si 3.24 Å.", "Formation energy: −2.872 eV per atom, from bcc Na (space group Im-3m), bcc V (space group Im-3m, ferromagnetic in SCAN, unlike the real metal), Si (space group Fd-3m) and O₂ molecules.", "Magnetism: antiferromagnetic, with no net moment. Spins are opposed in all of the V–V pairs at 3.10 Å. The spins form alternating (1 0 −1) layers, 2.5 Å apart. The moments within atomic spheres, whose radii are about 0.4 of each atom's shortest bond and so grow with it, are V ±1.50 μB.", "This is the lowest state found from 11 collinear starts. On the structure relaxed from parallel spins, rougher runs with fewer k-points give the states these energies in meV per V, by the share of V–V pairs that are opposed: this order (all at 3.12 Å and none at 5.48 Å), −16.0; all at 3.12 Å and half at 5.48 Å, −8.5; none at 3.12 Å and all at 5.48 Å, −7.8; all at 3.12 Å and all at 5.48 Å, −7.6; parallel, 0. With each relaxed and with the full k-points, this state lies 10.1 meV per V below parallel spins. The list leaves out further states, from −7.3 up.", "Band gap (SCAN): 1.41 eV, direct. That is in the zone of the magnetic cell, which is twice as large as the crystal's primitive cell and folds its bands."]}, "run_times": {"this_calculation": ["VASP, SCAN single point, 7 runs (20 atoms, 24 k-points, light settings): from 3.9 min to 12 min (spin-polarised) on 4 vCPUs (AMD EPYC), summing to 62 min.", "VASP, SCAN single point, 12 runs (spin-polarised): from 6.6 min (40 atoms, 12 k-points, light settings) to 68 min (40 atoms, 54 k-points) on 16 vCPUs, summing to 4.3 h.", "The learned potential PET-OMat, finite-difference Hessian to precondition DFT's relaxation, 2 runs: 12 s (20 atoms) and 15 s (40 atoms) on 4 vCPUs (AMD EPYC).", "VASP, SCAN relaxation, 3 runs (spin-polarised): from 20 min (20 atoms, 24 k-points, 5 steps) to 88 min (40 atoms, 16 k-points, 3 steps) on 16 vCPUs (AMD EPYC), summing to 2.4 h.", "VASP, SCAN single point with band energies (40 atoms, 48 k-points, bands at 71 k-points, spin-polarised): 44 min on 32 vCPUs (AMD EPYC).", "Together these used 134 vCPU-hours."]}}